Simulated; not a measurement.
{"formula": "Cd3Te2Se", "space_group": "Cc", "property": "point defect", "of": {"defect": "Se vacancy"}, "method": {"name": "DD-RSH-CAM supercell at one k-point, with the atoms held where r²SCAN+rVV10 left them after a search in PBEsol, and corrected for its size", "program": "VASP 6.6.1, with our DFT code for the band gap and the permittivities, and pydefect 0.10.1 for the correction", "known_error": "Seven anion vacancies' levels were 0.2 eV from measured ones on average."}, "notes": ["Charges from +2 to −2 were calculated, in a supercell of 48 atoms whose images lie 11.9 Å apart. There, at one mean-value k-point, away from Γ, VASP relaxed 13 defect structures with PBEsol, and then, with r²SCAN+rVV10, the best at each charge that the defect held. A relaxation stops, often at its first step in the second functional, once it is predicted to gain under 4 meV more in the first or 8 meV in the second, and that gain is counted. One that runs out of steps may have up to 50 meV left. The size correction (after Kumagai and Oba) uses a static permittivity of 10.4.", "VASP then ran DD-RSH-CAM on four of the defect's structures and on the perfect cell, with the atoms held. Those are the states that were stable in r²SCAN or might become so, and the hybrid hasn't tested any other charge. The valence-band top is the perfect cell's highest level, moved by r²SCAN's step from its k-point to the true top, and the gap of 1.9 eV is DD-RSH-CAM's by our DFT code. These values leave out spin–orbit coupling, which narrows the ground state's gap by 0.21 eV. DD-RSH-CAM's share of exact exchange falls from 100% at short range to 14% at long range, which is the inverse of the crystal's electronic permittivity, and is half way between at 0.4 Å.", "The remaining notes are on the crystal's structure and ground state.", "Without spin–orbit coupling, a narrow gap in r²SCAN+rVV10 of a compound of Sb, Te, Hg or Tl can be too wide as well as too narrow.", "With spin–orbit coupling a gap in r²SCAN+rVV10 is usually too narrow, so it needn't be nearer the real one than the gap without."], "structure": {"cell": {"a": 7.808, "b": 13.531, "c": 7.801, "beta": 109.37}, "sites": [["Cd", "4a", 0, 0.0756, 0], ["Cd", "4a", 0.0038, 0.2404, 0.5182], ["Cd", "4a", 0.0236, 0.4164, 0.0196], ["Te", "4a", 0.3831, 0.0846, 0.1373], ["Te", "4a", 0.3844, 0.2533, 0.6368], ["Se", "4a", 0.3839, 0.42, 0.138]], "relaxed_in": "r²SCAN+rVV10", "starting_structure": "a calculated one from the Alexandria database"}, "values": {"host_band_gap_eV": 1.88, "stable_charges": [2, 0], "transition_levels": [{"charges": "+2/0", "above_valence_band_eV": 1.07, "below_conduction_band_eV": 0.8}]}, "ground_state": {"method": "r²SCAN+rVV10", "program": "our DFT code", "energy_above_hull_meV_per_atom": 7, "magnetic_order": "none"}, "notes_on_the_results": {"notes": ["As the Fermi level rises through the gap, the defect's charge goes from +2 to 0. (+2/0) lies 1.07 eV above the valence-band top and 0.80 eV below the conduction-band bottom. It takes more than one electron at once (negative U), and there the charge +1 lies 0.75 eV higher by a hydrogen-like estimate. No negative state was found to be stable in the gap (though the crossing (0/−1) lies only 0.19 eV inside the conduction band).", "Counting from the valence-band top, the study from r²SCAN+rVV10's energies, in HSE06's gap of 1.5 eV, has (+2/0) at 0.70 eV. That puts (+2/0) 0.77 eV below HSE06's conduction-band bottom.", "At a charge of +2, its 4 nearest Cd (at first 2.66 Å away) move about 0.75 Å outwards. At a charge of 0, its 4 nearest Cd (at first 2.66 Å away) move by up to 0.8 Å outwards and 0.6 Å inwards."]}, "run_times": {"this_property": ["Our DFT code, r²SCAN DFPT permittivity and Born charges with their ground state (12 atoms, 4×4×4 k-mesh, 6×6×6 k-mesh for the density and further k-points of its own for the field's response): 8.2 min on 16 vCPUs (Intel Xeon).", "Our DFT code, RPA@r²SCAN dielectric matrix at one q-point with its ground state (12 atoms, 1 k-point, 1,622 empty bands, 150 eV screening cutoff): 39 s on 16 vCPUs (AMD EPYC).", "Our DFT code, DD-RSH-CAM single point (12 atoms, 36 k-points): 2.8 min on 16 vCPUs (AMD EPYC).", "Our DFT code, r²SCAN single point, 2 runs (12 atoms): 49 s (3×3×3 k-mesh) and 52 s (108 k-points) on 4 vCPUs.", "Our DFT code, r²SCAN single point with band energies, 2 runs (12 atoms, 3×3×3 k-mesh): 15 s (bands at 5 k-points) and 65 s (bands at 80 k-points) on 4 vCPUs.", "Our DFT code, HSE06 single point (12 atoms, 36 k-points): 3.1 min on 16 vCPUs (AMD EPYC).", "Our DFT code, r²SCAN single point with band energies (12 atoms, 60 k-points, bands at 4 k-points): 60 s on 4 vCPUs (Intel Xeon Platinum 8259CL).", "Our DFT code, r²SCAN DFPT Γ-point phonons, permittivity and Born charges with their ground state (12 atoms, 4×4×4 k-mesh, 6×6×6 k-mesh for the density and further k-points of its own for the field's response): 17 s on one H100 GPU.", "pydefect, finite-size charge corrections, 16 runs: 2 s each on 4 vCPUs (Intel Xeon), summing to 32 s.", "Its runs, timed or not, include those on the perfect crystal, and the semilocal search for the defect's structures."]}}